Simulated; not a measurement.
{"formula": "HfCr6Ga6", "space_group": "Imm2", "property": "Bader charges", "method": {"name": "r²SCAN, with Bader's analysis of the density", "program": "our DFT code", "known_error": "In our tests on over 100 crystals, our DFT code's and VASP's mean charges of an element differed by 0.01 e in the median, and by about 0.3 e at most, in perchlorates, where our DFT code's match a calculation with all the electrons."}, "notes": ["Sites are numbered by element in the order of the structure's list, and are given only where an element's atoms differ by 0.05 e or more.", "A Bader charge is not an oxidation state: in a salt it's usually smaller, and in an alloy it also counts how the atoms share the space.", "Our own script averages the atoms' charges, and gives any maximum of the density on a bond between two like atoms of a non-metal or metalloid to those atoms.", "Electrons between the atoms, as in an electride, count as an atom's unless the density has a maximum there.", "The values leave out spin–orbit coupling.", "The remaining notes are on the crystal's structure and ground state.", "r²SCAN puts the magnetic metals Cr, Fe and Co too low in energy beside many of their compounds, so one that has been made can seem unstable, most of all where that element is among its competing phases.", "r²SCAN can give a metal moments that are too large, or that the real one lacks, and can choose the wrong order.", "r²SCAN's large moments on Cr made several metals' volumes over 5% too large in our tests."], "structure": {"cell": {"a": 8.618, "b": 8.987, "c": 5.204}, "sites": [["Hf", "2a", 0, 0, 0], ["Cr", "4c", 0.244, 0, 0.4614], ["Cr", "8e", 0.2439, 0.2591, 0.7597], ["Ga", "4c", 0.3313, 0, 0.9713], ["Ga", "4d", 0, 0.168, 0.4964], ["Ga", "4d", 0, 0.3391, 0.0332]], "relaxed_in": "r²SCAN", "starting_structure": "a calculated one from the Alexandria database"}, "values": {"mean_charges_e": {"Hf": 1.48, "Cr": 0.31, "Ga": -0.56}, "charges_of_unlike_sites_e": {"Ga1": -0.55, "Ga2": -0.68, "Ga3": -0.44}, "mean_basin_volumes_Å3": {"Hf": 16.0, "Cr": 12.8, "Ga": 18.1}}, "ground_state": {"method": "r²SCAN", "program": "our DFT code", "energy_above_hull_meV_per_atom": 97, "magnetic_order": "antiferromagnetic"}, "notes_on_the_results": {"notes": ["The remaining notes are on the crystal's structure and ground state.", "The crystal's relaxation began in space group Immm with 13 atoms in the primitive cell, and didn't keep that symmetry."]}, "run_times": {"this_property": ["Our DFT code, r²SCAN single point with Bader charges (26 atoms, 224 k-points, spin-polarised): 1.9 min on 16 vCPUs (Intel Xeon)."]}}